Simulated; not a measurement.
{"formula": "BaO2", "space_group": "I4/mmm", "property": "orbital make-up of the electronic states", "method": {"name": "r²SCAN, with Löwdin's projections of the states", "program": "our DFT code", "known_error": "In our tests on 61 crystals, our DFT code and VASP agreed within 0.05 eV on a centre and 1 point on a share nine times in ten, but another choice of orbitals often changes a share by 10 to 60% of itself, and typically moves a centre by 0.1 eV, or by 0.3 for an early metal's d and 0.7 for a metal's p."}, "notes": ["Our DFT code projects the states on free atoms' orbitals, made orthogonal by Löwdin's method, and our own script averages over energy, so counts and shares are approximate.", "A shell's centre is the mean energy of the middle 80% of its filled states, over all its element's atoms, and its marks are the means around their 10% and 90% points. Its count includes its share of the bonds, so a formally empty shell has one too.", "What a shell has below the lowest energy that is counted, as in the 2s bands of N, O and F, is left out, so its count can be short.", "Energies are from the valence-band top, and states are counted down to −12 eV, or −17 for Ba 5p. A shell may have gaps between its marks, so its centre is a mean and needn't be a level. Weight in a distant band can pull a mark far out, and the centre too.", "The shares of the highest filled and the lowest empty state are means over any states that are degenerate with them. Those within 0.3 eV can differ, since a flatter band nearby can outweigh that state.", "The rest of the states lies in shells that aren't named, such as most elements' outer s, or in no orbital, as between the atoms. Most metals' empty p shells aren't projected on, so their neighbours' counts and shares take in part of that weight.", "The empty d shell of Ba is projected on for the shares, and not for the counts.", "The d shell of Ba is wide enough to take in part of the neighbours' states, so its weight in the filled states can be too high.", "These states are calculated without spin–orbit coupling, which would split Ba 5p.", "The remaining notes are on the crystal's structure and ground state.", "The gap in r²SCAN is typically 20 to 30% too narrow, by our tests."], "caution": "The crystal's structure or ground state is in some doubt; see the notes after the results.", "values": {"filled_shells": {"Ba 5p": {"electrons_per_atom": 5.9, "centre_eV": -11.41, "lower_mark_eV": -12.0, "upper_mark_eV": -10.0}, "O 2p": {"electrons_per_atom": 4.7, "centre_eV": -2.97, "lower_mark_eV": -5.4, "upper_mark_eV": -0.3}}, "shares_within_0.3_eV_of_the_valence_band_top_percent": {"O 2p": 96, "Ba 5d": 2, "the rest": 2}, "shares_within_0.3_eV_of_the_conduction_band_bottom_percent": {"Ba 5d": 99, "the rest": 1}, "shares_of_the_highest_filled_state_percent": {"O 2p": 98, "Ba 5d": 1, "the rest": 1}, "shares_of_the_lowest_empty_state_percent": {"Ba 5d": 100}}, "structure": {"cell": {"a": 3.81, "c": 6.858}, "sites": [["Ba", "2a", 0, 0, 0], ["O", "4e", 0, 0, 0.3921]], "relaxed_in": "r²SCAN", "starting_structure": "a measured one from the Crystallography Open Database"}, "ground_state": {"method": "r²SCAN", "program": "our DFT code", "energy_above_hull_meV_per_atom": 0, "magnetic_order": "none"}, "notes_on_the_results": {"notes": ["The highest energy at which Ba 5p holds most of the states is −10.63 eV, and the next band begins 4.40 eV above that.", "The remaining notes are on the crystal's structure and ground state.", "Learned potentials relaxed some other structures of this formula and put them higher, and DFT didn't calculate them, so one may still be lower."]}, "run_times": {"this_property": ["Our DFT code, r²SCAN single point with density of states, 2 runs (3 atoms, 8×8×8 k-mesh, 17×17×17 k-mesh for the density of states): 4 to 6 s each on 4 vCPUs (AMD EPYC).", "Of these, the runs added for the analysis of the shells used 24 vCPU-seconds.", "Of these, the runs added for the analysis of the band edges used 16 vCPU-seconds."]}}